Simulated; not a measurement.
{"series": "Competing phases: rutile TiO₂ with 1 Sc for Ti in 8 formula units, made neutral, in the lowest arrangement found, stress-free", "what_changes": "what makes it neutral", "about": "These values are gathered from the members' own records, and the series may have further members that aren't given here. A pair of members is compared in the methods that have both. The methods disagree on it if two put it in opposite orders, each by more than any stated margin, and it's otherwise too close to tell if one is within that margin. Signs are counted likewise. A percentage is null where the mean size is within the margin. Agreement between methods doesn't show that they're right.", "quantities": [{"quantity": "the anatase phase's energy over the rutile one's, in meV per formula unit", "methods_and_checks": ["DFT in VASP at 0 K, in small ordered cells, from structures that the learned potential PET-MAD proposed. Each functional has its own relaxations, but for HSE06, which is on the r²SCAN+rVV10 structures. Of the checks against measurements that bear on such cells, r²SCAN+rVV10 passed none and missed 1, as the members' records say. A doped cell is one arrangement in one shape of cell, either of which can decide the sign of a change. Every method here puts undoped anatase, brookite and α-PbO₂-type TiO₂ below rutile, though all three are measured to lie above it."], "members": [{"member": "1 Cl for O", "r²SCAN+rVV10": 81.8, "PBEsol": 24.5, "LDA": 42.4, "HSE06": 20.3}, {"member": "1 F for O", "r²SCAN+rVV10": 18.6, "PBEsol": -40.3, "LDA": -10.5, "HSE06": -68.3}, {"member": "1 P for Ti", "r²SCAN+rVV10": -34.8, "PBEsol": -77.0, "LDA": -49.8, "HSE06": -111.6}, {"member": "1 Sb for Ti", "note": "As the cell repeats, its added Sb and Sc atoms form endless sheets of sites under 4.7 Å apart.", "r²SCAN+rVV10": 46.4, "PBEsol": -15.5, "LDA": 12.2, "HSE06": -37.7}, {"member": "1 Ta for Ti", "note": "As the cell repeats, its added Sc and Ta atoms form endless rows of sites under 4.7 Å apart.", "r²SCAN+rVV10": -1.6, "PBEsol": -61.1, "LDA": -34.8, "HSE06": -88.9}, {"member": "1 V for Ti", "r²SCAN+rVV10": 21.9, "PBEsol": -32.4, "LDA": -14.2, "HSE06": -54.2}, {"member": "1 interstitial H", "r²SCAN+rVV10": 23.3, "PBEsol": -31.8, "LDA": -5.1, "HSE06": -54.8}, {"member": "1 interstitial Li", "note": "As the cell repeats, its added Sc and Li atoms form endless rows of sites under 4.7 Å apart.", "r²SCAN+rVV10": -30.8, "PBEsol": -81.4, "LDA": -59.5, "HSE06": -105.3}], "agreement": {"margin": 1.5, "all methods": {"on_each_member's_sign": {"agree": 4, "disagree": 4}, "on_each_pair's_order": {"agree": 25, "disagree": 2, "too_close_to_tell": 1}}, "PBEsol against r²SCAN+rVV10": {"on_each_member's_sign": {"agree": 4, "disagree": 4}, "on_each_pair's_order": {"agree": 26, "disagree": 1, "too_close_to_tell": 1}, "mean_difference": -55.0, "mean_absolute_difference_as_percent_of_the_mean_size": 169.7, "mean_absolute_difference_in_changes_between_members_as_percent_of_their_mean_size": 15.5}, "LDA against r²SCAN+rVV10": {"on_each_member's_sign": {"agree": 5, "disagree": 3}, "on_each_pair's_order": {"agree": 25, "disagree": 2, "too_close_to_tell": 1}, "mean_difference": -30.5, "mean_absolute_difference_as_percent_of_the_mean_size": 94.2, "mean_absolute_difference_in_changes_between_members_as_percent_of_their_mean_size": 18.0}, "HSE06 against r²SCAN+rVV10": {"on_each_member's_sign": {"agree": 4, "disagree": 4}, "on_each_pair's_order": {"agree": 27, "disagree": 0, "too_close_to_tell": 1}, "mean_difference": -78.2, "mean_absolute_difference_as_percent_of_the_mean_size": 241.2, "mean_absolute_difference_in_changes_between_members_as_percent_of_their_mean_size": 20.9}}}, {"quantity": "the α-PbO₂-type phase's energy over the rutile one's, in meV per formula unit", "methods_and_checks": ["DFT in VASP at 0 K, in small ordered cells, from structures that the learned potential PET-MAD proposed. Each functional has its own relaxations, but for HSE06, which is on the r²SCAN+rVV10 structures. Of the checks against measurements that bear on such cells, r²SCAN+rVV10 passed none and missed 1, as the members' records say. A doped cell is one arrangement in one shape of cell, either of which can decide the sign of a change. Every method here puts undoped anatase, brookite and α-PbO₂-type TiO₂ below rutile, though all three are measured to lie above it."], "members": [{"member": "1 Cl for O", "r²SCAN+rVV10": 32.2, "PBEsol": 33.0, "LDA": 22.4, "HSE06": 59.1}, {"member": "1 F for O", "r²SCAN+rVV10": -17.0, "PBEsol": -10.7, "LDA": -19.4, "HSE06": 4.8}, {"member": "1 P for Ti", "note": "The α-PbO₂-type cell is partly rebuilt, since its framework has 1 bond that the ideal phase lacks.", "r²SCAN+rVV10": -79.0, "PBEsol": -45.8, "LDA": -45.5, "HSE06": -56.1}, {"member": "1 Sb for Ti", "note": "As the cell repeats, its added Sb and Sc atoms form endless sheets of sites under 4.7 Å apart.", "r²SCAN+rVV10": -20.7, "PBEsol": -17.0, "LDA": -25.3, "HSE06": -0.6}, {"member": "1 Ta for Ti", "note": "As the cell repeats, its added Sc and Ta atoms form endless rows of sites under 4.7 Å apart.", "r²SCAN+rVV10": -33.6, "PBEsol": -27.1, "LDA": -36.3, "HSE06": -14.8}, {"member": "1 V for Ti", "r²SCAN+rVV10": -40.5, "PBEsol": -29.3, "LDA": -41.7, "HSE06": -16.7}], "agreement": {"margin": 1.5, "all methods": {"on_each_member's_sign": {"agree": 4, "disagree": 1, "too_close_to_tell": 1}, "on_each_pair's_order": {"agree": 15, "disagree": 0}}, "PBEsol against r²SCAN+rVV10": {"on_each_member's_sign": {"agree": 6, "disagree": 0}, "on_each_pair's_order": {"agree": 15, "disagree": 0}, "mean_difference": 10.3, "mean_absolute_difference_as_percent_of_the_mean_size": 27.7, "mean_absolute_difference_in_changes_between_members_as_percent_of_their_mean_size": 28.9}, "LDA against r²SCAN+rVV10": {"on_each_member's_sign": {"agree": 6, "disagree": 0}, "on_each_pair's_order": {"agree": 15, "disagree": 0}, "mean_difference": 2.13, "mean_absolute_difference_as_percent_of_the_mean_size": 24.3, "mean_absolute_difference_in_changes_between_members_as_percent_of_their_mean_size": 35.5}, "HSE06 against r²SCAN+rVV10": {"on_each_member's_sign": {"agree": 4, "disagree": 1, "too_close_to_tell": 1}, "on_each_pair's_order": {"agree": 15, "disagree": 0}, "mean_difference": 22.4, "mean_absolute_difference_as_percent_of_the_mean_size": 60.2, "mean_absolute_difference_in_changes_between_members_as_percent_of_their_mean_size": 8.2}}}]}